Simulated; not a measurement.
{"formula": "Mg2ZnMoO6", "space_group": "R3", "property": "Bader charges", "method": {"name": "r²SCAN, with Bader's analysis of the density", "program": "our DFT code", "known_error": "In our tests on over 100 crystals, our DFT code's and VASP's mean charges of an element differed by 0.01 e in the median, and by about 0.3 e at most, in perchlorates, where our DFT code's match a calculation with all the electrons."}, "notes": ["Sites are numbered by element in the order of the structure's list, and are given only where an element's atoms differ by 0.05 e or more.", "A Bader charge is not an oxidation state: in a salt it's usually smaller, and in an alloy it also counts how the atoms share the space.", "Our own script averages the atoms' charges, and gives any maximum of the density on a bond between two like atoms of a non-metal or metalloid to those atoms.", "The remaining notes are on the crystal's structure and ground state.", "The gap in r²SCAN is typically 20 to 30% too narrow, by our tests."], "values": {"mean_charges_e": {"Mg": 1.77, "Zn": 1.32, "Mo": 2.84, "O": -1.28}, "charges_of_unlike_sites_e": {"O1": -1.19, "O2": -1.37}, "mean_basin_volumes_Å3": {"Mg": 4.7, "Zn": 10.6, "Mo": 8.7, "O": 13.4}}, "structure": {"cell": {"a": 5.165, "c": 14.15}, "sites": [["Mg", "3a", 0, 0, 0], ["Mg", "3a", 0, 0, 0.4951], ["Zn", "3a", 0, 0, 0.7503], ["Mo", "3a", 0, 0, 0.2918], ["O", "9b", 0.021, 0.3426, 0.9049], ["O", "9b", 0.0477, 0.6746, 0.0602]], "relaxed_in": "r²SCAN", "starting_structure": "a calculated one from the Alexandria database"}, "ground_state": {"method": "r²SCAN", "program": "our DFT code", "energy_above_hull_meV_per_atom": 47, "magnetic_order": "none"}, "run_times": {"this_property": ["Our DFT code, r²SCAN single point with Bader charges (10 atoms, 7×7×7 k-mesh): 15 s on 4 vCPUs (AMD EPYC)."]}}